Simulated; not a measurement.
{"step": "CH3CCH3* → CH3CCH2* + H*", "face": "C49-TiSi₂(021)", "about": "Part of a network of reactions for the thermal atomic layer deposition of TiSi2 on itself. The slab was cut from the crystal at rev-vdW-DF2's lattice (a = 3.537, b = 13.585, c = 3.572 Å), and is 8.6 Å thick, with its lowest 56% of atoms held and Si outermost. In rev-vdW-DF2 it had the lowest surface energy, by only 0.1%, of 34 endings of 9 low-index faces that aren't polar, each in its smallest cell, at chemical potentials midway between those of the film's equilibria with its two neighbouring solids. In rev-vdW-DF2's tests of this slab with Cl, CO and an adatom, a finer k-mesh than the energies' moved an energy of adsorption by up to 0.010 eV (0.7%), a wider cell (where the site was the same) by 0.01 eV (0.8%), and more held layers by 0.04 eV (3.3%), where the percentages are of those energies' mean size. By rev-vdW-DF2's static energies this ending would take up more Si even at the film's Si-poor limit, so a lone fragment here binds to a face that would probably be partly covered. The solid TiSi2 of a cycle's reactions is the usual form, against which this one's static energy is -0.015 eV an atom in rev-vdW-DF2. The film is taken to be this form of the crystal, though it may grow in another, or be amorphous.", "method": "Plane-wave PAW DFT in our DFT code. rev-vdW-DF2 made the structures and vibrations, from starts that learned potentials proposed, and r²SCAN+rVV10, optB88-vdW and RPBE are single points on those structures. optB88-vdW is close kin to rev-vdW-DF2, so their agreement shows little, and RPBE has no dispersion, so it binds large fragments too weakly. A star marks what is adsorbed. Each fragment is alone in its cell on a clean face, where a film that grows is crowded and rough. Energies are electronic, with no zero-point energy unless they say so. The slab is Ti30Si60, with its lowest 50 atoms held, in a cell of 1.36 nm² by 25 Å, with a dipole correction. Its k-mesh is 2×2 shifted for structures and 3×3 for energies, which are extrapolated from a Gaussian smearing of 0.2 eV. Each energy had a search for lower electronic states. rev-vdW-DF2's also tested for a magnet, and the other methods have spin only where it found one. Wavenumbers are with the slab held still, so by the reduced mass the stretch of a bond to one of its atoms is too low, by up to about half where that atom is much the lighter. Reactants and products are each at their lowest found, and apart, from runs that aren't among those timed here. Atoms count as bonded within 1.22 times the sum of their covalent radii plus 0.1 Å, and hollows of different stacking aren't told apart.", "search": "The learned potential PET-MAD began 18 scans and 40 guesses with the bonds half made, and refined the lowest, which it also tried at 24 other places. Another learned potential climbed from 32 copies of the lowest tops. DFT tried 2 of the lowest paths, and a lower one may exist. Moves between sites and conformers are taken to be faster than the step. One calculator jumped between all these structures, which is the likely cause of any warning on its trajectory's energy.", "known_errors": ["Against 15 barriers of small molecules on Ru, Rh, Ir and NiAl, derived from measurements (three are those of functionals that match molecular beams, one of them RPBE), the mean absolute error was 0.41 eV (46% of the mean size) in rev-vdW-DF2, 0.50 (55%) in r²SCAN+rVV10, 0.35 (39%) in optB88-vdW and 0.16 (18%) in RPBE. On average rev-vdW-DF2 put the 7 from the gas 0.56 eV (77%) too low, the 5 splittings on the surface 0.29 eV (31%) too low and the 3 recombinations 0.28 eV (22%) too high. In rev-vdW-DF2, 29 differences between them of over 0.2 eV (0.87 on average) were 58% off, and 86% had the right sign. So rev-vdW-DF2 missed our pass mark (0.2 eV and 25%, with differences under 50% off and 85% right in sign). RPBE met it. Trends between faces are barely tested. No measured case had a halogen, a precursor or a large ligand, or was on Mo or a silicide.", "A random 162 steps were searched again on PET-MAD alone, about three times as hard and from another seed. In rev-vdW-DF2 its top was over 0.1 eV lower (about 14% of a typical barrier) in 24, and that much higher in 11. Only 10 of the lower ones were converged saddles that lead to the products, and those were at most 0.5 eV lower.", "As a test of the program alone, VASP made r²SCAN+rVV10 single points on the same structures for 1099 steps of smaller fragments without spin. Its barriers differed from our DFT code's by a mean 0.004 eV (0.6% of their mean size), and by at most 0.03."], "outcome": "The top is a saddle that was converged on DFT's forces, with a negative curvature along its mode. DFT relaxations from its two sides gave the structures before and after it. Those could stop at 0.05 eV/Å, so either may be a shelf and no true minimum.", "top_above_the_reactants_eV": {"rev-vdW-DF2": 0.49, "r²SCAN+rVV10": 0.49, "optB88-vdW": 0.55, "RPBE": 0.62, "range": "0.13 eV, 24% of their mean size (0.06 eV without RPBE)"}, "reaction_energy_eV": {"rev-vdW-DF2": -0.29, "r²SCAN+rVV10": -0.36, "optB88-vdW": -0.25, "RPBE": -0.18, "range": "0.18 eV, 67% of their mean size (0.11 eV without RPBE)", "signs": "agree"}, "rates": {"about": "By transition-state theory, at kT/h over the highest in free energy of the top and the two sides, with no tunnelling, diffusion or count of equivalent paths. Where two fragments meet, a constant is per site, and is to be multiplied by both coverages. The adsorbate's atoms vibrate harmonically on a rigid slab, with imaginary modes and those under 50 cm⁻¹ raised to that, which understates the entropy of what is loosely bound.", "°C": [200, 300, 400], "forward": {"rev-vdW-DF2_zero_point_change_to_the_top_eV": -0.15, "rev-vdW-DF2_prefactor_over_the_top_at_300_°C_per_s": "5.8e+12", "log10_rate_constant_per_s": {"rev-vdW-DF2": [9.1, 9.8, 10.3], "r²SCAN+rVV10": [9.1, 9.8, 10.3], "optB88-vdW": [8.4, 9.2, 9.8], "RPBE": [7.8, 8.7, 9.3], "range": [1.3, 1.1, 1.0], "range_without_RPBE": [0.7, 0.6, 0.5]}}, "backward": {"rev-vdW-DF2_zero_point_change_to_the_top_eV": -0.05, "rev-vdW-DF2_prefactor_over_the_top_at_300_°C_per_s": "5.8e+12", "log10_rate_constant_per_s": {"rev-vdW-DF2": [4.9, 6.3, 7.3], "r²SCAN+rVV10": [4.1, 5.6, 6.7], "optB88-vdW": [4.6, 6.1, 7.1], "RPBE": [4.7, 6.2, 7.2], "range": [0.8, 0.7, 0.6], "range_without_RPBE": [0.8, 0.7, 0.6]}}}, "in_rev-vdW-DF2": {"apart": {"CH3CCH3*": "C to 1 Si and 1 Ti", "CH3CCH2*": "C to 1 Ti; C to 1 Si and 1 Ti", "H*": "H to 1 Si"}, "along_the_path": {"before": {"eV_against_the_top_on_the_structures_mesh": -0.14, "parting_C6–H9_Å": 1.17, "bonded": "C to 1 Si and 1 Ti; C to 1 Ti; H to 1 Ti"}, "top": {"eV_against_the_top_on_the_structures_mesh": 0.0, "parting_C6–H9_Å": 1.53, "bonded": "C to 1 Si and 1 Ti; C to 1 Ti; H to 1 Si and 1 Ti"}, "after": {"eV_against_the_top_on_the_structures_mesh": -0.18, "parting_C6–H9_Å": 2.39, "bonded": "C to 1 Si; H to 1 Si and 1 Ti"}}, "at_the_top": {"bonds_to_the_slab_Å": {"C5–Si(s)": [1.87], "C5–Ti(s)": [2.49], "C6–Ti(s)": [2.58], "H9–Si(s)": [1.74], "H9–Ti(s)": [1.95]}, "own_bonds_Å": {"C1–H2": 1.1, "C1–H3": 1.1, "C1–H4": 1.1, "C1–C5": 1.51, "C5–C6": 1.4, "C6–H7": 1.1, "C6–H8": 1.1}, "bader_charge_e": -1.18, "bader_charges_e": {"C1": 0.02, "H2": 0.02, "H3": 0.0, "H4": 0.01, "C5": -0.82, "C6": -0.15, "H7": 0.05, "H8": 0.04, "H9": -0.34}, "work_function_eV": {"clean": 4.95, "with_it": 4.51}, "d_band_centre_of_the_bonded_atoms_when_clean_eV": 1.01, "largest_move_of_a_slab_atom_Å": 0.33, "wavenumbers_cm-1": "590i 126 131 155 268 306 313 400 450 536 882 936 977 1004 1079 1182 1258 1332 1345 1402 1418 1451 2902 2907 2956 2983 3012", "structure_Å": "C1 0.00 0.00 2.01; H2 -0.60 -0.59 2.73; H3 0.61 0.72 2.59; H4 0.68 -0.70 1.51; C5 -0.93 0.72 1.07; C6 -1.29 2.03 1.41; H7 -2.29 2.41 1.16; H8 -0.87 2.45 2.34; H9 -0.71 3.17 0.57; Ti(s) -0.05 2.03 -0.86; Si(s) -1.81 -0.12 -0.35; Si(s) -0.02 4.67 0.03"}}, "run_times": ["a search for a fragment's poses with the learned potential PET-MAD (99 atoms): 353 s on 16 vCPUs (Intel Xeon).", "a search for a step's saddles with the learned potential PET-MAD (99 atoms): 1,159 s on 16 vCPUs (Intel Xeon).", "rev-vdW-DF2 search for a saddle and its ends in our DFT code, with the learned potential PET-MAD choosing the steps (99 atoms): 517 s on 16 vCPUs (AMD EPYC).", "rev-vdW-DF2 relaxation of a slab in our DFT code (90 atoms): 52 s on 16 vCPUs (Intel Xeon).", "rev-vdW-DF2 single point on a slab in our DFT code, with a search for lower electronic states, 3 runs (90 to 99 atoms): 31 to 366 s each on 16 vCPUs (AMD EPYC, Intel Xeon).", "r²SCAN+rVV10 single point on a slab in our DFT code, with a search for lower electronic states, 2 runs (90 to 99 atoms): 119 to 326 s each on 16 vCPUs (AMD EPYC, Intel Xeon).", "optB88-vdW single point on a slab in our DFT code, with a search for lower electronic states, 2 runs (90 to 99 atoms): 33 to 54 s each on 16 vCPUs (AMD EPYC).", "RPBE single point on a slab in our DFT code, with a search for lower electronic states, 2 runs (90 to 99 atoms): 44 to 49 s each on 16 vCPUs (AMD EPYC).", "searches for saddles and their ends with a learned potential, and not DFT (99 atoms): 19 s on one shared H100.", "rev-vdW-DF2 force constants of an adsorbate by finite differences in our DFT code, 2 runs (99 atoms): 395 to 560 s each on 16 vCPUs (AMD EPYC)."]}